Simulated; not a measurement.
{"formula": "La2Ni4GaSn3", "space_group": "P-4m2", "property": "orbital make-up of the electronic states", "method": {"name": "r²SCAN, with Löwdin's projections of the states", "program": "our DFT code", "known_error": "In our tests on 61 crystals, our DFT code and VASP agreed within 0.05 eV on a centre and 1 point on a share nine times in ten, but another choice of orbitals often changes a share by 10 to 60% of itself, and typically moves a centre by 0.1 eV, or by 0.3 for an early metal's d and 0.7 for a metal's p."}, "notes": ["Our DFT code projects the states on free atoms' orbitals, made orthogonal by Löwdin's method, and our own script averages over energy, so counts and shares are approximate.", "A shell's centre is the mean energy of the middle 80% of its filled states, over all its element's atoms, and its marks are the means around their 10% and 90% points. Its count includes its share of the bonds, so a formally empty shell has one too.", "Energies are from the Fermi level, and states are counted down to −12 eV, or −17 for La 5d, Ga 4s, Ga 4p, Sn 5s and Sn 5p. A shell may have gaps between its marks, so its centre is a mean and needn't be a level. Weight in a distant band can pull a mark far out, and the centre too.", "Densities of states are of both spins, and are converged to about 5%, except beside narrow peaks and in dips. Those at the Fermi level are averaged over about 0.1 eV, so beside a steep edge they take in its tail.", "The rest of the states lies in shells that aren't named, such as most elements' outer s, or in no orbital, as between the atoms. Most metals' empty p shells aren't projected on, so their neighbours' counts and shares take in part of that weight.", "The d shell of La is wide enough to take in part of the neighbours' states, so its weight in the filled states and at the Fermi level can be too high.", "The f shell of La is empty in the free atom, so its count is mixed in from other states, and its weight in the filled states and at the Fermi level depends much on the projection.", "These states are calculated without spin–orbit coupling, which would split Sn 5p."], "structure": {"cell": {"a": 4.403, "c": 10.129}, "sites": [["La", "2g", 0, 0.5, 0.2484], ["Ni", "1a", 0, 0, 0], ["Ni", "1b", 0.5, 0.5, 0], ["Ni", "2g", 0, 0.5, 0.6227], ["Ga", "1c", 0.5, 0.5, 0.5], ["Sn", "1d", 0, 0, 0.5], ["Sn", "2g", 0, 0.5, 0.8735]], "relaxed_in": "r²SCAN", "starting_structure": "a calculated one from the Alexandria database"}, "values": {"filled_shells": {"La 5d": {"electrons_per_atom": 2.2, "centre_eV": -2.38, "lower_mark_eV": -7.0, "upper_mark_eV": -0.3}, "La 4f": {"electrons_per_atom": 0.2, "centre_eV": -1.61, "lower_mark_eV": -4.4, "upper_mark_eV": -0.2}, "Ni 3d": {"electrons_per_atom": 8.9, "centre_eV": -1.69, "lower_mark_eV": -2.8, "upper_mark_eV": -0.8}, "Ga 4s": {"electrons_per_atom": 1.3, "centre_eV": -6.23, "lower_mark_eV": -8.9, "upper_mark_eV": -2.5}, "Ga 4p": {"electrons_per_atom": 2.2, "centre_eV": -2.77, "lower_mark_eV": -7.4, "upper_mark_eV": -0.4}, "Sn 5s": {"electrons_per_atom": 1.4, "centre_eV": -7.72, "lower_mark_eV": -9.1, "upper_mark_eV": -3.9}, "Sn 5p": {"electrons_per_atom": 2.9, "centre_eV": -2.79, "lower_mark_eV": -5.2, "upper_mark_eV": -0.6}}, "states_at_the_fermi_level_per_eV_per_atom": 0.7, "mean_states_per_eV_per_atom_in_ranges_from_the_fermi_level": {"−1.5 to 0 eV": 1.21, "−0.3 to 0 eV": 0.76, "0 to 0.3 eV": 0.61, "0 to 1.5 eV": 0.43}, "shares_at_the_fermi_level_percent": {"Ni 3d": 39, "La 5d": 24, "Sn 5p": 20, "Ga 4p": 7, "La 4f": 2, "Sn 5s": 1, "the rest": 6}, "states_at_the_fermi_level_per_eV_per_atom_of_its_element": {"La 5d": 0.85, "La 4f": 0.084, "Ni 3d": 0.67, "Ga 4s": 0.034, "Ga 4p": 0.5, "Sn 5s": 0.032, "Sn 5p": 0.46}}, "ground_state": {"method": "r²SCAN", "program": "our DFT code", "energy_above_hull_meV_per_atom": 16, "magnetic_order": "none"}, "notes_on_the_results": {"notes": ["Within 1.5 eV of the Fermi level the density of states, per eV and atom and averaged over about 0.1 eV, is highest (4.34) at the lower end of that range. Within 1.5 eV of the Fermi level it is lowest (0.22) at the upper end of that range."]}, "run_times": {"this_property": ["Our DFT code, r²SCAN single point with density of states (10 atoms, 256 k-points, 1,575-point k-mesh for the density of states): 39 s on 16 vCPUs (AMD EPYC)."]}}